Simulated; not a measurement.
{"formula": "BaCu2GaSe4", "space_group": "I-42m", "property": "relaxed structure and formation energy", "method": {"name": "r²SCAN", "program": "dft", "known_error": "On compounds other than oxides and halides in our tests, it missed measured formation enthalpies by 0.06 eV per atom and volumes by 1.6% on average. Its competing phases and elements may have used any of our builds. Put on one zero, their energies agreed within 0.13 meV per atom in nine of ten, but about one magnetic run in fifty ended in another state."}, "notes": ["A learned potential took the relaxation's first steps, and DFT finished it. No distortion of lower symmetry was looked for, except any that an order of spins or orbitals brings, so the crystal may be unstable against one.", "The hull is built from a list of measured and predicted phases of these elements, in the same method. Most of those were relaxed by a learned potential and then loosely by DFT, which in a few left the potential's cell as it was.", "In our tests the cohesive energies of 22 transition metals missed by 0.4 eV per atom on average, and a compound carries its elements' errors in proportion.", "The states at the Fermi level are averaged over about 0.1 eV.", "The formation energy is relative to bcc Ba, fcc Cu, α-Ga and trigonal Se.", "Our list of phases has no other structure of this formula, so none was compared."], "caution": "Some of these results are doubtful; see the notes after them.", "values": {"formation_energy_eV_per_atom": -0.876, "energy_above_hull_meV_per_atom": 73, "cohesive_energy_eV_per_atom": 3.72, "band_gap_eV": 0.0, "states_at_fermi_level_per_eV_per_atom": 0.49, "unenhanced_sommerfeld_coefficient_mJ_per_K2_per_mol_of_atoms": 1.16, "density_g_per_cm3": 5.59, "volume_Å3_per_atom": 24.13, "magnetic_order": "ferromagnetic", "kind_of_order_is_decided_in_this_method": false, "net_moment_μB_per_formula_unit": 0.23, "dimensions_of_bonding": 3, "is_polar": false, "nearest_neighbours_Å": {"Ga–Se": 2.41, "Cu–Se": 2.52, "Ba–Se": 3.21}, "neighbours": {"Ba": "8 Se (4 at 3.21 and 4 at 3.37 Å) [BaSe₈ triangular dodecahedron]", "Cu": "4 Se at 2.52 Å [CuSe₄, with angles of 94 and 150°]", "Ga": "4 Se at 2.41 Å [GaSe₄ tetrahedron, angles 105 to 112°]", "Se": "1 Ga at 2.41 Å, 2 Cu at 2.52 Å and 2 Ba at 3.21 and 3.37 Å"}, "shortest_distances_of_other_pairs_Å": {"Ba–Cu": 3.99, "Cu–Ga": 3.99}, "lowest_mixture_of_other_formulas": [{"formula": "BaGa2Se4", "space_group": "Cccm", "share_of_atoms": 0.438, "formation_energy_eV_per_atom": -1.285, "structure_is_from": "the Materials Project"}, {"formula": "Cu3Se2", "space_group": "P-42_1m", "share_of_atoms": 0.312, "formation_energy_eV_per_atom": -0.191, "structure_is_from": "the Materials Project"}, {"formula": "BaCuSe2", "space_group": "P4/nmm", "share_of_atoms": 0.25, "formation_energy_eV_per_atom": -1.307, "structure_is_by_analogy": true}], "energy_above_that_mixture_meV_per_atom": 73}, "structure": {"cell": {"a": 6.753, "c": 8.467}, "sites": [["Ba", "2a", 0, 0, 0], ["Cu", "4d", 0, 0.5, 0.25], ["Ga", "2b", 0, 0, 0.5], ["Se", "8i", 0.201, 0.201, 0.3274]], "relaxed_in": "r²SCAN", "before_relaxation": {"source": "a calculated one from the Alexandria database", "space_group": "I-42m", "cell": {"a": 6.791, "c": 8.627}, "sites": [["Ba", "2a", 0, 0, 0], ["Cu", "4d", 0, 0.5, 0.25], ["Ga", "2b", 0, 0, 0.5], ["Se", "8i", 0.2014, 0.2014, 0.3268]]}}, "notes_on_the_results": {"notes": ["Through its 8 Se, Ba shares edges with 8 Cu and 2 Ga, and corners with 8 Ba and 4 Ga. Through its 4 Se, Cu shares edges with 4 Ba, and corners with 4 Cu (Cu–Se–Cu 143°) and 4 Ga. Through its 4 Se, Ga shares edges with 2 Ba, and corners with 4 Ba and 8 Cu.", "The magnetic order is undecided, since the lowest states are too close to rank with confidence. DFT often gives a metal weak moments that the real one lacks, so this one's may not be real."]}, "run_times": {"relaxation_and_ground_state": ["The learned potential PET-MAD, first guess at the structure, which DFT may not use (8 atoms): 11 s on 4 vCPUs (AMD EPYC).", "r²SCAN single point, 11 runs: from 15 s (8 atoms, 192 k-points, light settings) to 63 s (8 atoms, 8×8×8 k-mesh, spin-polarised) on 4 vCPUs (AMD EPYC), summing to 5.8 min.", "r²SCAN single point, 2 runs (16 atoms, 96 k-points, spin-polarised, light settings): 19 to 20 s each on 16 vCPUs (AMD EPYC).", "r²SCAN relaxation (8 atoms, 192 k-points, 5 steps): 27 s on 4 vCPUs (AMD EPYC).", "r²SCAN single point with band energies (8 atoms, 8×8×8 k-mesh, bands at 114 k-points, spin-polarised): 23 s on 16 vCPUs (AMD EPYC).", "Together these used 42 vCPU-minutes."]}}